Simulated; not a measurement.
{"formula": "Mn11Ta4O21", "space_group": "P-3c1", "property": "electric field gradients and quadrupole couplings", "method": {"name": "r²SCAN+U (U = 1.7 eV on Mn)", "program": "dft", "known_error": "In our tests on 74 crystals, none a known magnet or with a U, 83 quadrupole couplings lay typically 10% from the measured ones, but small ones can be far off, and in four salts with nearly degenerate d orbitals Fe's Mössbauer splittings were mostly 1.6 to 3 times too large."}, "notes": ["The gradients are for atoms at rest. Vzz is the tensor's principal value of largest size. A coupling is the size of eQVzz/h, for the isotope's tabulated quadrupole moment Q (Stone, IAEA, INDC(NDS)-0833, 2021). A site's number counts its element's sites in the structure's order.", "Spin–orbit coupling is left out, which can move the gradients at and beside Ta. In our tests it moved some heavy elements' by next to nothing, and Bi's in Bi₂Se₃ by over half.", "The gradients are those of the magnetic state, whose order, uneven filling of the orbitals or slight distortion can give a site a gradient or an asymmetry that the structure's symmetry forbids. Where it makes a site's atoms differ, the largest is given. An NQR line leaves out the hyperfine field of that order, which would split it.", "The remaining notes are on the crystal's structure and ground state.", "In our tests on oxides of divalent Mn or Ni, the gap in r²SCAN with a U was mostly too narrow, by up to 1.8 eV.", "r²SCAN+U can choose the wrong magnetic order, or give one to a crystal that really has none."], "structure": {"cell": {"a": 5.374, "c": 33.974}, "sites": [["Mn", "2b", 0, 0, 0], ["Mn", "4c", 0, 0, 0.088], ["Mn", "4d", "1/3", "2/3", 0.0201], ["Mn", "4d", "1/3", "2/3", 0.1348], ["Mn", "4d", "1/3", "2/3", 0.2264], ["Mn", "4d", "1/3", "2/3", 0.3427], ["Ta", "4c", 0, 0, 0.2051], ["Ta", "4d", "1/3", "2/3", 0.429], ["O", "6f", 0.2771, 0, 0.25], ["O", "12g", 0.0314, 0.3335, 0.6809], ["O", "12g", 0.0356, 0.3802, 0.3932], ["O", "12g", 0.0461, 0.351, 0.9634]], "relaxed_in": "r²SCAN+U (U = 1.7 eV on Mn)", "starting_structure": "a calculated one from the Materials Project"}, "values": {"sites": {"Mn1": {"Vzz_1e21_V_per_m2": -0.014, "asymmetry": 0.0, "Vzz_axis": "along c", "isotope": "55Mn", "quadrupole_coupling_size_MHz": 0.108, "highest_NQR_line_MHz": 0.032}, "Mn2": {"Vzz_1e21_V_per_m2": 6.71, "asymmetry": 0.0, "Vzz_axis": "along c", "isotope": "55Mn", "quadrupole_coupling_size_MHz": 53.5, "highest_NQR_line_MHz": 16.1}, "Mn3": {"Vzz_1e21_V_per_m2": 6.77, "asymmetry": 0.0, "Vzz_axis": "along c", "isotope": "55Mn", "quadrupole_coupling_size_MHz": 54.0, "highest_NQR_line_MHz": 16.2}, "Mn4": {"Vzz_1e21_V_per_m2": 2.03, "asymmetry": 0.0, "Vzz_axis": "along c", "isotope": "55Mn", "quadrupole_coupling_size_MHz": 16.2, "highest_NQR_line_MHz": 4.87}, "Mn5": {"Vzz_1e21_V_per_m2": 3.04, "asymmetry": 0.0, "Vzz_axis": "along c", "isotope": "55Mn", "quadrupole_coupling_size_MHz": 24.2, "highest_NQR_line_MHz": 7.27}, "Mn6": {"Vzz_1e21_V_per_m2": 2.23, "asymmetry": 0.0, "Vzz_axis": "along c", "isotope": "55Mn", "quadrupole_coupling_size_MHz": 17.8, "highest_NQR_line_MHz": 5.34}, "Ta1": {"Vzz_1e21_V_per_m2": 14.7, "asymmetry": 0.0, "isotope": "181Ta", "quadrupole_coupling_size_MHz": 1126, "highest_NQR_line_MHz": 241}, "Ta2": {"Vzz_1e21_V_per_m2": -8.77, "asymmetry": 0.0, "isotope": "181Ta", "quadrupole_coupling_size_MHz": 672, "highest_NQR_line_MHz": 144}, "O1": {"Vzz_1e21_V_per_m2": -2.84, "asymmetry": 0.45, "isotope": "17O", "quadrupole_coupling_size_MHz": 1.76, "highest_NQR_line_MHz": 0.508}, "O2": {"Vzz_1e21_V_per_m2": -1.82, "asymmetry": 0.76, "isotope": "17O", "quadrupole_coupling_size_MHz": 1.13, "highest_NQR_line_MHz": 0.311}, "O3": {"Vzz_1e21_V_per_m2": -1.84, "asymmetry": 0.66, "isotope": "17O", "quadrupole_coupling_size_MHz": 1.14, "highest_NQR_line_MHz": 0.318}, "O4": {"Vzz_1e21_V_per_m2": 0.81, "asymmetry": 0.43, "isotope": "17O", "quadrupole_coupling_size_MHz": 0.502, "highest_NQR_line_MHz": 0.146}}}, "ground_state": {"method": "r²SCAN+U", "program": "dft", "energy_above_hull_meV_per_atom": 12, "magnetic_order": "antiferromagnetic"}, "notes_on_the_results": {"notes": ["By Löwdin's projections, Mn2's d orbitals hold 5.25 electrons, and dxy + dx²−y² − (dxz + dyz)/2 − dz² is +0.04, with z along the axis of Vzz; Mn3's d orbitals hold 5.24 electrons, and dxy + dx²−y² − (dxz + dyz)/2 − dz² is +0.03, with z along the axis of Vzz; Mn5's d orbitals hold 5.24 electrons, and dxy + dx²−y² − (dxz + dyz)/2 − dz² is +0.02, with z along the axis of Vzz. These counts move charge from anions to cations, so they compare only between sites with like neighbours, and to about 0.03 electron. A positive imbalance makes Vzz more positive, but uneven p orbitals, which aren't counted, often outweigh it."]}, "run_times": {"this_property": ["r²SCAN+U single point with electric field gradients (72 atoms, 98 k-points, spin-polarised): 4.3 min on 16 vCPUs (AMD EPYC).", "r²SCAN+U single point (72 atoms, 98 k-points, spin-polarised): 6.0 min on 16 vCPUs (AMD EPYC).", "Together these used 2.7 vCPU-hours."]}}